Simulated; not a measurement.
{"formula": "SrPtBi", "space_group": "Pnma", "property": "optical response and colour of a metal", "method": {"name": "r²SCAN+rVV10", "program": "dft", "known_error": "In our tests on 21 metals, its reflectance near 633 nm missed the measured one by 4 percentage points in the median, but by 19 to 28 in copper, TiN and AuAl₂, and in an earlier test by 38 in VN."}, "notes": ["The spectrum is that of independent particles, without local fields or spin–orbit coupling. The free electrons' damping isn't calculated, but taken as 0.1 eV. The transitions between bands are smeared by 0.1 eV, and their lifetimes, which would smooth peaks and dips, are left out.", "A reflectance is a flat surface's at normal incidence, and the colour is that of its mirror reflection in daylight. They and ε are means over polarisations. The film is free-standing and has that mean ε, and the sunlight is AM1.5G. The sphere is far smaller than the wavelength, and a value for a range is a mean over photon energy. The dip is the lowest clear local minimum from 390 to 750 nm, and its place is only rough.", "The lowest plasmon is taken as the first energy at which ε₁ rises through zero with an ε₂ under 2, or under 5 if that zero is sharp. The strongest peak of energy loss can lie far higher. Over 8 eV ε₁ often grazes zero, so the plasmon can be many eV wide, and another zero could have counted. Its energy hasn't been tested against measurement."], "caution": "The crystal's structure or ground state is in some doubt; see the notes after the results.", "structure": {"cell": {"a": 7.791, "b": 4.792, "c": 8.231}, "sites": [["Sr", "4c", 0.0112, 0.25, 0.1943], ["Pt", "4c", 0.3021, 0.25, 0.9124], ["Bi", "4c", 0.1796, 0.25, 0.5884]], "relaxed_in": "r²SCAN+rVV10", "starting_structure": "a calculated one from the Alexandria database"}, "values": {"unscreened_plasma_energy_of_free_electrons_eV": 3.08, "least_unscreened_plasma_energy_over_polarisations_eV": 2.51, "polarisation_of_plasmon_and_onset": "along b", "lowest_plasmon_eV": 12.04, "interband_onset_eV": null, "reflectance_percent": {"450 nm": 44, "550 nm": 43, "633 nm": 44, "650 nm": 45}, "permittivity_at_633_nm": {"ε1": 5.4, "ε2": 12}, "dip_in_reflectance": {"wavelength_nm": 580, "reflectance_percent": 42}, "interband_ε2": {"0.5 eV": 19, "0.75 eV": 18, "1 eV": 16, "1.25 eV": 15, "1.5 eV": 17, "2 eV": 12, "3 eV": 13, "5 eV": 6.4}, "colour_CIELAB": {"L*": 72, "a*": 1, "b*": -1, "C*": 1}, "sunlight_absorbed_by_an_opaque_piece_percent": 53, "daylight_through_a_10_nm_film_percent": 31, "width_of_hyperbolic_range_eV": 0.0, "absorption_of_a_small_sphere_in_water_um2_per_um3": {"400 to 700 nm": 15, "700 to 1350 nm": 5.9}, "mean_interband_ε2_from_800_to_2500_nm": 16}, "ground_state": {"method": "r²SCAN+rVV10", "program": "dft", "energy_above_hull_meV_per_atom": 0, "magnetic_order": "none"}, "notes_on_the_results": {"notes": ["The free electrons' plasma energy is 3.08 eV (2.6 along a, 3.9 along b and 2.5 along c). The plasmon is given for light polarised along b, where the crystal conducts best. That polarisation's ε₁ first rises through zero at 0.91 eV, but with an ε₂ of 16 that is too damped to count as a plasmon. The lowest zero that is sharp, or has little loss, is the plasmon at 12.04 eV.", "For light polarised along b, the ε₂ of the transitions between bands is already over 1 at 0.3 eV, the lowest energy that is looked at, so no onset is given. A clear window, in which it stays under 1 just above the plasmon, is looked for only where the plasmon lies under 5 eV.", "At 633 nm, by axis, ε is 15 + 12i along a, −0.75 + 12i along b and 1.8 + 12i along c. Depending on the polarisation, it reflects 42% along a, 47% along b and 43% along c, a contrast of 5 points.", "The absorption of a small sphere of it in water has no strong, clear peak between 0.5 and 5 eV, but rises to 59 μm² per μm³ by 5 eV. The sphere's plasmon needs ε₁ near −3.5 and a small ε₂.", "From 2.78 eV to 5.01 eV, ε₁ is negative for one polarisation and positive for another, and that is the widest of several such stretches. But to count as hyperbolic it has to be larger in size than ε₂ in both, and no such range is 0.05 eV wide. Within that stretch it comes nearest at 4.04 eV, where ε is 1.9 + 6.4i along a, −0.03 + 11i along b and −2.3 + 8.5i along c.", "The remaining notes are on the crystal's structure and ground state.", "Only estimates put some other structures of this formula higher, so one may still be lower. They rest partly on a stored DFT result in the DFT code's r²SCAN, shifted by a fit to the scale of the DFT code's r²SCAN+rVV10, and partly on a structure that a learned potential relaxed, and DFT didn't."]}, "run_times": {"this_property": ["r²SCAN+rVV10 single point with independent-particle optics (12 atoms, 192 k-points, 96-point k-mesh for the optics, 213 bands, k·p interpolation between the k-points): 60 s on 16 vCPUs (AMD EPYC)."]}}